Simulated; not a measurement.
{"formula": "CsPbHoBr6", "space_group": "P312", "property": "refractive index and optical absorption", "method": {"name": "r²SCAN+rVV10 by independent particles, moved to HSE06's gap, without excitons, local fields, phonons or spin–orbit coupling", "program": "Our DFT code (and our DFT code for the ground state's spin–orbit coupling)", "known_error": "We have no test with 4f electrons held in the core, and in our tests on 54 other crystals with direct gaps over 1.2 eV, it missed the refractive index measured below the gap by 3% on average."}, "notes": ["If p, d or f levels of Pb form a band edge, spin–orbit coupling mixes them, which can shrink the spread between polarisations. The 4f electrons of Ho are held in the core, so every transition from or to them is missing, and the real crystal can absorb light below these onsets.", "The onsets share the error of HSE06's gap. In our tests on ten halides of Tl or Pb, HSE06 without spin–orbit coupling missed the measured gap by 0.3 eV on average, either way.", "In our tests on five halides of Tl or Pb, HSE06's gap with the coupling was 0.4 to 1.0 eV narrower than the measured one.", "Coordinates of k are in the reciprocal axes of the conventional cell.", "The remaining notes are on the crystal's structure and ground state.", "Ho is calculated as trivalent, with its 4f electrons held in the core, so their moment and levels are left out. Its PAW file is pslibrary's, regenerated with an added f projector that was set by agreement with VASP.", "The gap in r²SCAN+rVV10 is usually too narrow, but the 4f levels that are left out, above all Pr's and Tb's, can really lie inside a wide gap, and make the real one narrower still.", "With spin–orbit coupling a gap in r²SCAN+rVV10 is usually too narrow, so it needn't be nearer the real one than the gap without."], "values": {"refractive_index_at_long_wavelengths": 1.83, "electronic_permittivity": 3.35, "refractive_index_at_589_nm": 1.88, "refractive_index_at_589_nm_by_polarisation": {"across c": 1.9, "along c": 1.85}, "birefringence_at_long_wavelengths": 0.037, "birefringence_at_589_nm": 0.046, "abbe_number": 22, "onset_of_direct_absorption_at_1_per_μm_eV": 4.89, "onset_above_band_gap_eV": 0.01, "onset_of_direct_absorption_at_10_per_μm_eV": 5.0, "direct_absorption_at_589_nm_per_μm": 0, "efficiency_of_an_ideal_solar_cell_0.5_μm_thick_by_direct_absorption_percent": 0.0}, "structure": {"cell": {"a": 7.616, "c": 7.384}, "sites": [["Cs", "1a", 0, 0, 0], ["Pb", "1d", "1/3", "2/3", 0.5], ["Ho", "1f", "2/3", "1/3", 0.5], ["Br", "6l", 0.3928, 0.0232, 0.7243]], "relaxed_in": "r²SCAN+rVV10", "starting_structure": "a calculated one from the Alexandria database"}, "ground_state": {"method": "r²SCAN+rVV10", "program": "Our DFT code, and our DFT code for spin–orbit coupling", "energy_above_hull_meV_per_atom": 46, "magnetic_order_without_4f_moments": "none"}, "notes_on_the_results": {"notes": ["Every transition is moved up by 0.51 eV, which makes the least direct gap 4.89 eV, as in HSE06. That is also its band gap.", "The transition across r²SCAN+rVV10's least direct gap, at a point near k = (0.33, 0.33, 0.27), is allowed: its Kane energy 2|p|²/m is 2.51 eV, as a mean over polarisations (3.8 across c and 0.00 along c).", "Some polarisation reaches 1 per μm at 4.89 eV, and at 5.08 eV all of them do, a spread of 0.18 eV. By axis, it is first reached at 4.89 eV across c and 5.08 eV along c.", "Up to 12 eV, the mean ε₂, smoothed by 0.1 eV, has 5 peaks, of which the lowest in energy and the most prominent are 5.9 at 5.3 eV, 5.8 at 5.9 eV, 5.2 at 6.5 eV and 3.0 at 7.9 eV.", "The mean indices, the absorption, its onsets and the efficiency are from n and k averaged over the three principal polarisations, whose permittivities are the eigenvalues of the complex tensor. The electronic permittivity is the mean of those eigenvalues in the static limit, and so needn't be the mean index squared.", "Spin–orbit coupling, which is left out, narrows the least direct gap by an estimated 0.95 eV, and may move the onsets by as much. That estimate is from r²SCAN's gaps with and without the coupling, in our DFT code.", "The remaining notes are on the crystal's structure and ground state.", "The earlier builds can't add it with PAW files that hold 4f electrons in the core. The two runs' gaps are 3.42 eV with the coupling and 4.37 eV without it, and the gap that is given adds that change to the ground state's own."]}, "run_times": {"this_property": ["Our DFT code, HSE06 single point with band energies (9 atoms, 3×3×3 k-mesh, bands at 5 k-points): 2.2 min on 16 vCPUs (Intel Xeon).", "Our DFT code, r²SCAN+rVV10 single point with independent-particle optics (9 atoms, 4×4×4 k-mesh, 105 bands, k·p interpolation between the k-points): 72 s on 4 vCPUs (Intel Xeon).", "Our DFT code, r²SCAN+rVV10 single point with independent-particle optics (9 atoms, 4×4×4 k-mesh, 1 k-point for the optics, 34 empty bands): 38 s on 4 vCPUs (Intel Xeon).", "Together these used 43 vCPU-minutes."]}}